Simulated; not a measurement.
{"formula": "Mg2CoRuP2", "space_group": "Ibam", "property": "plasma frequency and Fermi velocity", "method": {"name": "r²SCAN", "program": "The DFT code and BoltzTraP2 26.3.1", "known_error": "In our tests on 28 metals, its plasma frequencies missed the measured ones by 13% in the median and were mostly too high, most of all in the magnets Fe and FeSn, at 1.7 and 2.6 times the measured."}, "notes": ["BoltzTraP2 interpolated the bands from 1800 irreducible k-points. The sums over the Fermi surface are at 300 K, without spin–orbit coupling. The plasma frequency is Drude's, unscreened. All electrons are taken to have one mean free path λ, which isn't calculated. Correlations that make electrons heavier are left out.", "These are the figures of the magnetic order that is given, and can change much with that order.", "The remaining notes are on the crystal's structure and ground state.", "r²SCAN puts the magnetic metals Cr, Fe and Co too low in energy beside many of their compounds, so one that has been made can seem unstable, most of all where that element is among its competing phases.", "r²SCAN can give a metal moments that are too large, or that the real one lacks, and can choose the wrong order."], "caution": "The crystal's structure or ground state is in some doubt; see the notes after the results.", "values": {"plasma_frequency_eV": 2.55, "rms_fermi_velocity_1e5_m_per_s": 2.78, "resistivity_times_mean_free_path_1e-16_ohm_m2": 22.9, "lowest_plasma_frequency_eV": 2.26, "highest_plasma_frequency_eV": 2.77, "resistivity_times_mean_free_path_along_best_axis_1e-16_ohm_m2": 20.1, "resistivity_times_mean_free_path_along_worst_axis_1e-16_ohm_m2": 27.3}, "structure": {"cell": {"a": 5.448, "b": 11.648, "c": 5.57}, "sites": [["Mg", "8j", 0.2427, 0.1661, 0], ["Co", "4a", 0, 0, 0.25], ["Ru", "4b", 0.5, 0, 0.25], ["P", "8j", 0.2373, 0.891, 0]], "relaxed_in": "r²SCAN", "starting_structure": "a calculated one from the Alexandria database"}, "ground_state": {"method": "r²SCAN", "program": "dft", "energy_above_hull_meV_per_atom": 81, "magnetic_order": "antiferromagnetic", "kind_of_order_is_decided_in_this_method": false}, "notes_on_the_results": {"notes": ["The plasma frequency is 2.77 eV along c, 2.60 along a and 2.26 along b, with a root mean square of 2.55. On their own k-mesh, these sums have 0.47 states per eV and atom at the Fermi level.", "The resistivity times λ is 20.1 × 10⁻¹⁶ Ω m² along c, 22.6 along a and 27.3 along b, with a harmonic mean of 22.9.", "The remaining notes are on the crystal's structure and ground state.", "The magnetic order is undecided, since the lowest states are too close to rank with confidence."]}, "run_times": {"this_property": ["r²SCAN single point with band energies, 13 runs (24 atoms, 294 k-points, spin-polarised): from 38 s (bands at 50 k-points) to 2.2 min (bands at 320 k-points) on 16 vCPUs, summing to 19 min.", "BoltzTraP2, band interpolation and Boltzmann transport, 5 runs (24 atoms, 20 bands): from 4 s (50 irreducible k-points) to 28 s (1,800 irreducible k-points) on 4 vCPUs (AMD EPYC), summing to 52 s.", "Together these used 5.0 vCPU-hours."]}}